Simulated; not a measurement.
{"formula": "Pb6AmF15", "space_group": "R3m", "property": "magnetic ground state among collinear orders", "method": {"name": "r²SCAN", "program": "dft", "known_error": "On compounds of Ce, Yb and the actinides in our tests, it told rightly whether a magnet has a net moment or is an antiferromagnet in 29 of 41, and gave moments to 30 of 43 that have no magnetic order."}, "notes": ["The moments are spins alone, and a site's is that within a sphere whose radius is about 0.4 of its atom's shortest bond.", "The values with spin–orbit coupling rest on a further run, with no atom moved and the spins started along c. All the others leave it out.", "Nearly all the compounds of Am from which the hull is built are copies of like elements' compounds, so a missing competing phase is likelier than usual.", "A partly filled 5f shell has several states in r²SCAN, and a calculation can end in one that is up to 0.1 eV per atom above the lowest, with another gap and another ranking of the magnetic orders. In our tests against measurement, r²SCAN bound trivalent americium too weakly, by about 0.8 eV for each Am atom, and tetravalent by 0.4. So it can make americium divalent where it really isn't.", "The moments on americium are the spins alone, without the orbital moment. In trivalent americium, the usual kind, the orbital moment cancels the spin, so americium may really have no moment.", "r²SCAN puts the filled 5f levels of americium too high and the empty ones too low, so the real gap may be much wider than r²SCAN's, as it was by 1.5 to 2 eV in our tests of three dioxides.", "With spin–orbit coupling a gap in r²SCAN is usually too narrow, so it needn't be nearer the real one than the gap without."], "caution": "Some of these results are doubtful; see the notes after them.", "structure": {"cell": {"a": 4.141, "c": 72.245}, "sites": [["Pb", "3a", 0, 0, 0], ["Pb", "3a", 0, 0, 0.141], ["Pb", "3a", 0, 0, 0.2848], ["Pb", "3a", 0, 0, 0.4266], ["Pb", "3a", 0, 0, 0.5704], ["Pb", "3a", 0, 0, 0.8558], ["Am", "3a", 0, 0, 0.7154], ["F", "3a", 0, 0, 0.033], ["F", "3a", 0, 0, 0.0664], ["F", "3a", 0, 0, 0.1069], ["F", "3a", 0, 0, 0.1776], ["F", "3a", 0, 0, 0.2499], ["F", "3a", 0, 0, 0.3223], ["F", "3a", 0, 0, 0.3837], ["F", "3a", 0, 0, 0.4617], ["F", "3a", 0, 0, 0.5351], ["F", "3a", 0, 0, 0.6062], ["F", "3a", 0, 0, 0.6818], ["F", "3a", 0, 0, 0.7487], ["F", "3a", 0, 0, 0.8201], ["F", "3a", 0, 0, 0.8919], ["F", "3a", 0, 0, 0.9636]], "relaxed_in": "r²SCAN", "starting_structure": "a guess, made by putting other elements into another crystal's structure, with its cell estimated from like compounds, by learned potentials and a fit to DFT's volumes"}, "values": {"magnetic_order": "ferromagnetic", "kind_of_order_is_decided_in_this_method": false, "net_moment_μB_per_formula_unit": 6.0, "magnetisation_T": 0.2, "site_moments_μB": {"Am": 5.53}, "with_spin_orbit": {"sizes_of_spin_moments_μB": {"Am": 5.34}, "net_spin_moment_μB_per_formula_unit": 5.83}, "without_it_on_the_same_k_points": {"sizes_of_spin_moments_μB": {"Am": 5.53}, "net_spin_moment_μB_per_formula_unit": 6.0}, "list_of_orders": [{"order": "spins opposed in none of the Am–Am pairs at 4.14 Å, none at 7.17 Å and all at 24.20 Å", "energy_meV_per_magnetic_atom": 0.0}, {"order": "parallel spins", "energy_meV_per_magnetic_atom": 0}, {"order": "spins opposed in 2/3 of the Am–Am pairs at 4.14 Å, 1/3 at 7.17 Å and 2/3 at 24.20 Å", "energy_meV_per_magnetic_atom": 2.5}, {"order": "spins opposed in 2/3 of the Am–Am pairs at 4.14 Å, 2/3 at 7.17 Å and 1/3 at 24.20 Å", "energy_meV_per_magnetic_atom": 2.8}]}, "ground_state": {"method": "r²SCAN", "program": "dft", "energy_above_hull_meV_per_atom": 23}, "notes_on_the_results": {"notes": ["By their coarse meshes of k-points, the list's energies can be several meV off.", "The crystal's relaxation began in space group Cm with 22 atoms in the primitive cell, and ended within 0.03 Å of the higher symmetry of space group R3m.", "The magnetic order is undecided, since the lowest states are too close to rank with confidence. One of them has opposed spins and no net moment, and the values are for another.", "This is the lowest state found from five collinear starts. The list's distances and energies, per Am, are from rougher runs with fewer k-points, on the structure relaxed from parallel spins. With the two compared states relaxed and with the full k-points, the best other state lies within 0.1 meV per Am of it. The list leaves out further states, from +2.9 up."]}}